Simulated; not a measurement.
{"formula": "Nb14RuPt", "space_group": "Cmmm", "property": "plasma frequency and Fermi velocity", "method": {"name": "r²SCAN", "program": "The DFT code and BoltzTraP2 26.3.1", "known_error": "In our tests on 28 metals, its plasma frequencies missed the measured ones by 13% in the median and were mostly too high, most of all in the magnets Fe and FeSn, at 1.7 and 2.6 times the measured."}, "notes": ["BoltzTraP2 interpolated the bands from 2316 irreducible k-points. The sums over the Fermi surface are at 300 K, without spin–orbit coupling. The plasma frequency is Drude's, unscreened. All electrons are taken to have one mean free path λ, which isn't calculated. Correlations that make electrons heavier are left out."], "structure": {"cell": {"a": 6.565, "b": 9.311, "c": 9.139}, "sites": [["Nb", "2a", 0, 0, 0], ["Nb", "2b", 0.5, 0, 0], ["Nb", "4e", 0.25, 0.25, 0], ["Nb", "4f", 0.25, 0.25, 0.5], ["Nb", "8n", 0, 0.2484, 0.2551], ["Nb", "8o", 0.2562, 0, 0.2564], ["Ru", "2c", 0.5, 0, 0.5], ["Pt", "2d", 0, 0, 0.5]], "relaxed_in": "r²SCAN", "starting_structure": "a calculated one from the Alexandria database"}, "values": {"plasma_frequency_eV": 5.22, "rms_fermi_velocity_1e5_m_per_s": 4.71, "resistivity_times_mean_free_path_1e-16_ohm_m2": 9.3, "lowest_plasma_frequency_eV": 4.51, "highest_plasma_frequency_eV": 6.1, "resistivity_times_mean_free_path_along_best_axis_1e-16_ohm_m2": 7.04, "resistivity_times_mean_free_path_along_worst_axis_1e-16_ohm_m2": 12.2}, "ground_state": {"method": "r²SCAN", "program": "dft", "energy_above_hull_meV_per_atom": 32, "magnetic_order": "none"}, "notes_on_the_results": {"notes": ["The plasma frequency is 6.10 eV along a, 4.94 along b and 4.51 along c, with a root mean square of 5.22. On their own k-mesh, these sums have 0.82 states per eV and atom at the Fermi level.", "The resistivity times λ is 7.04 × 10⁻¹⁶ Ω m² along a, 10.1 along b and 12.2 along c, with a harmonic mean of 9.30."]}, "run_times": {"this_property": ["r²SCAN single point with band energies, 12 runs (16 atoms, 180 k-points): from 14 s (bands at 55 k-points) to 2.4 min (bands at 772 k-points) on 16 vCPUs, summing to 9.8 min.", "BoltzTraP2, band interpolation and Boltzmann transport, 5 runs (16 atoms, 15 bands): from 4 s (55 irreducible k-points) to 40 s (2,316 irreducible k-points) on 4 vCPUs (AMD EPYC), summing to 69 s.", "Together these used 2.7 vCPU-hours."]}}